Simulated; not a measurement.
{"formula": "LiCe2Ir4Si3", "space_group": "P-4m2", "property": "orbital make-up of the electronic states", "method": {"name": "r²SCAN, with Löwdin's projections of the states", "program": "our DFT code", "known_error": "In our tests on 61 crystals, our DFT code and VASP agreed within 0.05 eV on a centre and 1 point on a share nine times in ten, but another choice of orbitals often changes a share by 10 to 60% of itself, and typically moves a centre by 0.1 eV, or by 0.3 for an early metal's d and 0.7 for a metal's p."}, "notes": ["Our DFT code projects the states on free atoms' orbitals, made orthogonal by Löwdin's method, and our own script averages over energy, so counts and shares are approximate.", "A shell's centre is the mean energy of the middle 80% of its filled states, over all its element's atoms, and its marks are the means around their 10% and 90% points. Its count includes its share of the bonds, so a formally empty shell has one too.", "Energies are from the Fermi level, and states are counted down to −12 eV, or −17 for Ce 5d and Si 3p. A shell may have gaps between its marks, so its centre is a mean and needn't be a level. Weight in a distant band can pull a mark far out, and the centre too.", "Densities of states are of both spins, and are converged to about 5%, except beside narrow peaks and in dips. Those at the Fermi level are averaged over about 0.1 eV, so beside a steep edge they take in its tail.", "The rest of the states lies in shells that aren't named, such as most elements' outer s, or in no orbital, as between the atoms. Most metals' empty p shells aren't projected on, so their neighbours' counts and shares take in part of that weight.", "The d shell of Ce is wide enough to take in part of the neighbours' states, so its weight in the filled states and at the Fermi level can be too high.", "These states are calculated without spin–orbit coupling, which would split Ce 4f and Ir 5d.", "The remaining notes are on the crystal's structure and ground state.", "r²SCAN leaves the 4f electron of trivalent Ce at the Fermi level, which can make an insulator a metal. A partly filled 4f shell has several states in r²SCAN, and a calculation can end in one that is up to 0.1 eV per atom above the lowest.", "r²SCAN can give a metal moments that are too large, or that the real one lacks, and can choose the wrong order."], "caution": "The crystal's structure or ground state is in some doubt; see the notes after the results.", "structure": {"cell": {"a": 4.096, "c": 10.122}, "sites": [["Li", "1a", 0, 0, 0], ["Ce", "2g", 0, 0.5, 0.2426], ["Ir", "1c", 0.5, 0.5, 0.5], ["Ir", "1d", 0, 0, 0.5], ["Ir", "2g", 0, 0.5, 0.8615], ["Si", "1b", 0.5, 0.5, 0], ["Si", "2g", 0, 0.5, 0.6256]], "relaxed_in": "r²SCAN", "starting_structure": "a calculated one from the Alexandria database"}, "values": {"filled_shells": {"Ce 5d": {"electrons_per_atom": 2.3, "centre_eV": -3.06, "lower_mark_eV": -7.4, "upper_mark_eV": -0.4}, "Ce 4f": {"electrons_per_atom": 1.1, "centre_eV": -0.63, "lower_mark_eV": -2.9, "upper_mark_eV": 0.0}, "Ir 5d": {"electrons_per_atom": 8.1, "centre_eV": -3.19, "lower_mark_eV": -5.6, "upper_mark_eV": -1.6}, "Si 3p": {"electrons_per_atom": 2.8, "centre_eV": -4.02, "lower_mark_eV": -6.1, "upper_mark_eV": -0.8}}, "states_at_the_fermi_level_per_eV_per_atom": 0.98, "mean_states_per_eV_per_atom_in_ranges_from_the_fermi_level": {"−1.5 to 0 eV": 0.53, "−0.3 to 0 eV": 0.83, "0 to 0.3 eV": 0.8, "0 to 1.5 eV": 1.87}, "shares_at_the_fermi_level_percent": {"Ce 4f": 47, "Ir 5d": 16, "Ce 5d": 15, "Si 3p": 14, "the rest": 7}, "states_at_the_fermi_level_per_eV_per_atom_of_its_element": {"Ce 5d": 0.76, "Ce 4f": 2.3, "Ir 5d": 0.39, "Si 3p": 0.47}}, "ground_state": {"method": "r²SCAN", "program": "our DFT code", "energy_above_hull_meV_per_atom": 0, "magnetic_order": "ferromagnetic", "kind_of_order_is_decided_in_this_method": false}, "notes_on_the_results": {"notes": ["Within 1.5 eV of the Fermi level the density of states, per eV and atom and averaged over about 0.1 eV, is highest (4.17) at +1.30 eV. It stays above half of that from +1.02 to +1.48 eV. Within 1.5 eV of the Fermi level it is lowest (0.32) at −0.95 eV.", "The remaining notes are on the crystal's structure and ground state.", "The magnetic order is undecided, since the lowest states are too close to rank with confidence."]}, "run_times": {"this_property": ["Our DFT code, r²SCAN single point with density of states (10 atoms, 324 k-points, 1,792-point k-mesh for the density of states, spin-polarised): 1.8 min on 16 vCPUs (Intel Xeon)."]}}